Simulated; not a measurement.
{"formula": "Ag3GaAl3", "space_group": "P6_3/m", "property": "plasma frequency and Fermi velocity", "method": {"name": "r²SCAN", "program": "The DFT code and BoltzTraP2 26.3.1", "known_error": "In our tests on 28 metals, its plasma frequencies missed the measured ones by 13% in the median and were mostly too high, most of all in the magnets Fe and FeSn, at 1.7 and 2.6 times the measured."}, "notes": ["BoltzTraP2 interpolated the bands from 5454 irreducible k-points. The sums over the Fermi surface are at 300 K, without spin–orbit coupling. The plasma frequency is Drude's, unscreened. All electrons are taken to have one mean free path λ, which isn't calculated. Correlations that make electrons heavier are left out."], "values": {"plasma_frequency_eV": 5.64, "rms_fermi_velocity_1e5_m_per_s": 7.42, "resistivity_times_mean_free_path_1e-16_ohm_m2": 12.5, "lowest_plasma_frequency_eV": 4.94, "highest_plasma_frequency_eV": 6.84, "resistivity_times_mean_free_path_along_best_axis_1e-16_ohm_m2": 9.37, "resistivity_times_mean_free_path_along_worst_axis_1e-16_ohm_m2": 15.1}, "structure": {"cell": {"a": 7.459, "c": 4.84}, "sites": [["Ag", "6h", 0.4638, 0.0897, 0.25], ["Ga", "2c", "1/3", "2/3", 0.25], ["Al", "6h", 0.046, 0.8092, 0.25]], "relaxed_in": "r²SCAN", "starting_structure": "a calculated one from the Alexandria database"}, "ground_state": {"method": "r²SCAN", "program": "dft", "energy_above_hull_meV_per_atom": 95, "magnetic_order": "none"}, "notes_on_the_results": {"notes": ["The plasma frequency is 4.94 eV in the ab plane and 6.84 along c, with a root mean square of 5.64. On their own k-mesh, these sums have 0.37 states per eV and atom at the Fermi level.", "The resistivity times λ is 15.1 × 10⁻¹⁶ Ω m² in the ab plane and 9.37 along c, with a harmonic mean of 12.5."]}, "run_times": {"this_property": ["r²SCAN single point with band energies, 18 runs (14 atoms, 216 k-points): from 6 s (bands at 54 k-points) to 48 s (bands at 909 k-points) on 16 vCPUs, summing to 7.5 min.", "BoltzTraP2, band interpolation and Boltzmann transport, 5 runs (14 atoms, 9 bands): from 10 s (54 irreducible k-points) to 35 s (2,000 irreducible k-points) on 4 vCPUs (Intel Xeon), summing to 82 s.", "BoltzTraP2, band interpolation and Boltzmann transport (14 atoms, 9 bands, 5,454 irreducible k-points): 2.0 min on 32 vCPUs (Intel Xeon).", "Together these used 3.2 vCPU-hours."]}}